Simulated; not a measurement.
{"formula": "RhF5", "space_group": "C2/c", "property": "a calculation that gave no result", "of": {"calculation": "magnetocrystalline anisotropy", "settings": {"functional": "r2SCAN", "self-consistent": false}}, "method": {"name": "magnetocrystalline anisotropy, for the crystal as relaxed in r²SCAN+rVV10", "program": "dft"}, "notes": ["The remaining notes are on the crystal's structure and ground state.", "Without a U, the gap in r²SCAN+rVV10 of a compound with moments on an open d shell can be several times too narrow.", "r²SCAN+rVV10 can choose the wrong magnetic order, or give one to a crystal that really has none."], "caution": "The crystal's structure or ground state is in some doubt; see the notes after the results.", "structure": {"cell": {"a": 9.41, "b": 4.805, "c": 7.092, "beta": 112.27}, "sites": [["Rh", "4a", 0, 0, 0], ["F", "4e", 0, 0.1729, 0.25], ["F", "8f", 0.0952, 0.3147, 0.9537], ["F", "8f", 0.1911, 0.1445, 0.6386]], "relaxed_in": "r²SCAN+rVV10", "starting_structure": "a calculated one from the Alexandria database"}, "ground_state": {"method": "r²SCAN+rVV10", "program": "dft", "energy_above_hull_meV_per_atom": 39, "magnetic_order": "antiferromagnetic"}, "notes_on_the_results": {"notes": ["The anisotropy is not settled, since spin–orbit coupling cants the spins or mixes the levels too strongly for second variation to hold. Second variation gives K = 7.74 MJ/m³, which isn't given as a value. Spin–orbit coupling is added to the collinear state by second variation. In r²SCAN the spin moments within atomic spheres are Rh ±0.92, F2 ±0.15, F3 ±0.21 μB. Without spin–orbit coupling, and on a rough k-mesh, the gap is about 0.3 eV. The finest k-mesh has 400 points, with 164 empty bands and a smearing of 0.05 eV.", "The remaining notes are on the crystal's structure and ground state.", "The crystal lies 39 meV per atom above another structure of this formula, a measured one (COD 4343680) in space group P2_1/c.", "The ground state leaves out spin–orbit coupling, which is strong on Rh, and can change or remove the moments, and with them the order and any gap."]}, "run_times": {"this_calculation": ["r²SCAN single point with force-theorem magnetic anisotropy, 2 runs (24 atoms, 50 k-points, spin-polarised): 53 s and 2.0 min (400-point k-mesh for the non-self-consistent bands) on 16 vCPUs (AMD EPYC).", "pymatgen, Ewald sums of magnetic dipoles: 1 s on 4 vCPUs (AMD EPYC).", "Together these used 46 vCPU-minutes."]}}